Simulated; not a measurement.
{"formula": "W0.25Fe0.75", "space_group": "Im-3m", "property": "random alloy", "of": {"alloy": "W1-xFex", "x": 0.75}, "method": {"name": "r²SCAN on a special quasirandom cell of 60 atoms, at 0 K and without the entropy of mixing", "program": "The DFT code, and icet 4.0 for the arrangement", "known_error": "In our tests on six alloys of two metals, the mixing energy missed the measured or fitted one by 17 meV per atom on average, and by 48 in Cu–Au; but only one of those (Fe–V) had Cr, Fe or Co, and in other tests the formation energies of several compounds of these metals were 100 to 200 meV per atom off."}, "notes": ["The cell's spins were started in the ferromagnetic order that was found for Fe. No other start was tried, so a lower state may exist, and a real alloy's spins may be disordered. The mixing energy is taken from each end member's own lowest state, which for W has no moments.", "In our tests on metals, r²SCAN made strong magnets' moments 14% too large on average, and gave moments to many that have no magnetic order, which can also shift a mixing energy.", "Spin–orbit coupling is left out, though it is strong on W, and can change or remove the moments, and with them the order and any gap.", "The distances are means over each shared site's 8 nearest atoms.", "r²SCAN puts the magnetic metals Cr, Fe and Co too low in energy beside many of their compounds, so one that has been made can seem unstable, most of all where that element is among its competing phases. In our tests, the formation energies of CoSb, Co₂P, Zr₂Co, HfCo₂, FeGe, FeSi and Cr₃Si lay about 0.1 to 0.2 eV per atom above measured ones, but those of Pt's alloys with Cr or Fe (CrPt₃, FePt, FePt₃ and Fe₃Pt) lay about as far below."], "values": {"mixing_energy_meV_per_atom": 124.3, "interaction_parameter_eV_per_shared_site": 0.663, "formation_energy_eV_per_atom": 0.124, "net_spin_moment_μB_per_atom": 1.71, "mean_sizes_of_spin_moments_in_atomic_spheres_μB": {"Fe": 2.56, "W": 0.31}, "density_g_per_cm3": 11.49, "volume_Å3_per_atom": 12.69, "volume_above_vegards_law_percent": -0.3, "mean_nearest_neighbour_distances_Å": {"W–W": 2.62, "W–Fe": 2.56, "Fe–Fe": 2.53}}, "structure": {"cell": {"a": 2.939}, "sites": [[{"W": 0.25, "Fe": 0.75}, "2a", 0, 0, 0]], "relaxed_in": "r²SCAN", "starting_structure": "one between the relaxed W and Fe, both begun in the structure of W, which is a measured one from the Crystallography Open Database"}, "ground_state": {"method": "r²SCAN", "program": "dft", "energy_above_hull_meV_per_atom": 124}, "notes_on_the_results": {"notes": ["The mixing energy takes the end members on their usual meshes, and would be 124.0 meV per atom with them on the cell's own k-points. In our tests on small cells of metals, the k-points left errors of up to 4 meV per atom in the mixing energy.", "Of its spins, 11 of the 11 on W ended against the net moment, and none had turned over.", "The structure is the supercell's average, in W's symmetry, and the atoms lie up to 0.11 Å from its sites. A learned potential took the relaxation's first steps, and DFT finished it.", "The formation energy is relative to ferromagnetic bcc Fe and bcc W.", "Another structure of this formula, one from the Materials Project in space group Cmcm, lies 87 meV per atom above the crystal."]}, "run_times": {"this_property": ["r²SCAN single point, 20 runs: from 1 s (1 atom, 9×9×9 k-mesh, spin-polarised) to 64 s (1 atom, 7,500 k-points, spin-polarised) on 4 vCPUs, summing to 2.8 min.", "r²SCAN single point (60 atoms, 5×5×5 k-mesh, spin-polarised): 40 min on 32 vCPUs (AMD EPYC).", "r²SCAN relaxation, 6 runs (1 atom): from 4 s (18×18×18 k-mesh, 4 steps) to 25 s (16,384 k-points, spin-polarised, 4 steps) on 4 vCPUs, summing to 81 s.", "r²SCAN relaxation, 6 runs (spin-polarised): from 33 s (2 atoms, 3,872 k-points, 14 steps) to 81 min (60 atoms, 60 k-points, 6 steps) on 16 vCPUs, summing to 86 min.", "r²SCAN single point with band energies, 2 runs (1 atom): 2 s (14×14×14 k-mesh, bands at 413 k-points) and 13 s (16,384 k-points, bands at 514 k-points, spin-polarised) on 4 vCPUs.", "r²SCAN single point with density of states (1 atom, 21×21×21 k-mesh): 2 s on 4 vCPUs (Intel Xeon 6975P-C).", "r²SCAN+SOC single point with density of states (1 atom, 21×21×21 k-mesh): 7 s on 4 vCPUs (AMD EPYC 9R45).", "The learned potential PET-OMat, first guess at the structure, which DFT may not use (1 atom): 9 s on 4 vCPUs (AMD EPYC).", "The learned potential PET-OMat, relaxations of the shaken end members, with the choice of their supercell (60 atoms): 32 s on 4 vCPUs (AMD EPYC).", "icet and the learned potential PET-OMat, search for a special quasirandom structure, and its relaxation to start DFT from (60 atoms): 24 s on 4 vCPUs (AMD EPYC).", "Together these used 45 vCPU-hours.", "Of these, the runs added for a random alloy's supercell used 45 vCPU-hours.", "Its runs, timed or not, include those on its pure end members."]}}